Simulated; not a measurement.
{"formula": "YGe2", "space_group": "Cmmm", "property": "vacancy", "of": {"defect": "Ge vacancy", "charge": 0}, "method": {"name": "r²SCAN supercell, relaxed in a fixed cell", "program": "dft", "known_error": "In 25 pure metals the vacancy's energy was 0.3 eV from the measured one on average and up to 1.1 eV off; no alloy or metallic compound was checked, and of magnetic compounds only two oxides, whose O vacancies were 0.3 and 0.9 eV too high."}, "notes": ["An element's sites are numbered in the order in which the structure lists them."], "caution": "The crystal's structure or ground state is in some doubt; see the notes after the results.", "values": {"formation_energy_with_its_atom_put_in_its_element_eV": null, "element_as": null, "change_of_net_moment_muB": null}, "structure": {"cell": {"a": 4.058, "b": 31.91, "c": 3.956}, "sites": [["Y", "4i", 0, 0.4298, 0], ["Y", "4j", 0, 0.3125, 0.5], ["Ge", "2a", 0, 0, 0], ["Ge", "2c", 0.5, 0, 0.5], ["Ge", "4i", 0, 0.1479, 0], ["Ge", "4i", 0, 0.2271, 0], ["Ge", "4j", 0, 0.0995, 0.5]], "relaxed_in": "r²SCAN", "starting_structure": "a calculated one from the Materials Cloud three-dimensional crystals database, as copied in the data set Massive Atomic Diversity"}, "ground_state": {"method": "r²SCAN", "program": "dft", "energy_above_hull_meV_per_atom": 75, "magnetic_order": "none"}, "notes_on_the_results": {"notes": ["Its energy isn't settled. Of the 82 atoms over 5.3 Å away, it moves 2 by more than the 0.5 Å that is allowed. The largest such move is Ge's 1.45 Å, so the supercell may be too small for it, or the crystal unstable. In a supercell of 108 atoms that repeats every 11.9 Å, the calculation gave −1.27 eV for the vacancy on Ge4, against Ge (space group Fd-3m). Relaxed again without the vacancy, the supercell stays 0.10 eV above the undistorted crystal, so the vacancy is set against the undistorted one, with only 0.05 eV taken off for that. A lone vacancy's energy in this crystal may be very different, so nothing here counts as a value. A learned potential (PET-OMat) gave DFT its first guess.", "The remaining notes are on the crystal's structure and ground state.", "Another structure of this formula, one built by analogy with a form of TmGe₂, in space group Cmcm, lies 42 meV per atom below the crystal."]}, "run_times": {"this_property": ["The learned potential PET-OMat, relaxations of a supercell with a vacancy (107 atoms, 5 defect positions): 93 s on 16 vCPUs (AMD EPYC).", "r²SCAN relaxation in a fixed cell, 5 runs (15 k-points): from 2.6 min (108 atoms, 6 steps) to 8.8 min (107 atoms, 22 steps) on 16 vCPUs (AMD EPYC), summing to 24 min.", "r²SCAN single point, 7 runs: from 16 s (12 atoms, 675 k-points) to 5.6 min (108 atoms, 75 k-points) on 16 vCPUs (AMD EPYC), summing to 23 min.", "r²SCAN single point (12 atoms, 135 k-points): 17 s on 4 vCPUs (AMD EPYC).", "Together these used 13 vCPU-hours.", "Its runs, timed or not, include those on the perfect crystal, but not any shared ones behind its element's energy."]}}